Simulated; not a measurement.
{"formula": "Sr4MnTiO8", "space_group": "Cmmm", "property": "phonon spectrum", "method": {"name": "harmonic phonons by finite displacements in r²SCAN+U", "program": "The DFT code for the forces and phonopy 4.13 for the interpolation, with our own scripts for the force constants and sums", "known_error": "In our tests of r²SCAN on magnetic insulators, mostly with a U, the highest optical frequency at Γ, without any longitudinal shift, was typically 1% from the measured one and at worst 35% (17 crystals), and the entropy, which lacks the spins' part, up to 22% too low (4)."}, "notes": ["The force constants are from frozen waves at 8 distinct wavevectors, on a superlattice that is at least 10 Å across.", "Its magnetic state has less symmetry than its space group, as has any distortion that comes with it, which can split modes, and where it makes two kinds of one named point, the softer is listed.", "The LO–TO splitting is from Born charges and ε∞ found by perturbation theory with PBEsol+U, on the crystal as relaxed in PBEsol+U, with a U of 3.9 eV on Mn, so the longitudinal modes and the highest frequency are less sure than the rest.", "The sums over the modes are given whether or not the crystal survives to each temperature, and leave out anharmonicity, thermal expansion and the spins' part.", "An instability between the calculated wavevectors could be missed, as could a weak one to a uniform strain.", "The Debye temperature is that of a Debye spectrum with the same mean frequency, and can lie far from the usual one, which rests on the sound waves.", "The dispersion's lines are in the reciprocal axes of the conventional cell, and run from Γ up to the wave that doubles the primitive cell. A point with * is interpolated, which is least sure for the lowest branches, and can make a real mode imaginary. At ζ = 0 the longitudinal modes have their shift for that direction. The moments make some equivalent directions unlike. Each line is only one of those, and its indices don't say which.", "Wavevectors q are in the reciprocal axes of the conventional cell. After ≡ comes the shortest equivalent one.", "The remaining notes are on the crystal's structure and ground state.", "In our tests on oxides, the gap in r²SCAN with a U missed measured ones by 0.5 eV on average, and was about as often too wide as too narrow.", "r²SCAN+U can choose the wrong magnetic order, or give one to a crystal that really has none."], "structure": {"cell": {"a": 5.424, "b": 12.557, "c": 5.423}, "sites": [["Sr", "4i", 0, 0.3544, 0], ["Sr", "4j", 0, 0.1445, 0.5], ["Mn", "2a", 0, 0, 0], ["Ti", "2c", 0.5, 0, 0.5], ["O", "4i", 0, 0.1553, 0], ["O", "4j", 0, 0.342, 0.5], ["O", "8o", 0.2466, 0, 0.2461]], "relaxed_in": "r²SCAN+U (U = 1.7 eV on Mn and 1.4 eV on Ti)", "starting_structure": "a calculated one, made by putting other elements into a structure from the Materials Project or the Crystallography Open Database and relaxing it with the learned potential PET-OMat"}, "values": {"has_imaginary_modes": false, "highest_frequency_cm-1": 803, "optical_frequencies_at_gamma_cm-1": [123, 125, 126, 129, 139, 144, 147, 157, 164, 171, 173, 173, 208, 217, 220, 244, 264, 274, 288, 289, 289, 307, 315, 318, 335, 384, 415, 422, 435, 445, 464, 466, 484, 488, 549, 553, 554, 587, 803], "frequencies_at_zone_boundary_cm-1": {"q = (1, 0, 0) ≡ (0, 1, 0)": [74, 74, 106, 107, 123, 129, 138, 145, 145, 152, 157, 164, 170, 173, 174, 177, 211, 220, 249, 273, 273, 278, 282, 288, 310, 316, 319, 334, 415, 422, 434, 445, 464, 464, 467, 488, 554, 554, 587, 598, 600, 803], "q = (1/2, 1/2, 0)": [95, 102, 105, 109, 122, 126, 135, 139, 140, 154, 172, 176, 196, 204, 205, 211, 223, 225, 256, 257, 263, 288, 307, 308, 355, 362, 370, 391, 392, 410, 419, 425, 451, 453, 487, 489, 517, 519, 565, 587, 768, 788], "q = (0, 0, 1/2)": [95, 97, 98, 105, 118, 120, 125, 139, 143, 143, 171, 182, 198, 208, 213, 215, 223, 237, 245, 274, 281, 281, 302, 312, 361, 362, 371, 381, 393, 395, 409, 417, 468, 469, 470, 471, 508, 524, 566, 586, 773, 790], "q = (1, 0, 1/2) ≡ (0, 1, 1/2)": [98, 98, 119, 121, 129, 129, 130, 135, 149, 166, 168, 170, 191, 198, 199, 202, 217, 225, 249, 255, 266, 294, 302, 307, 354, 366, 369, 388, 390, 420, 426, 438, 445, 448, 499, 502, 511, 518, 566, 586, 763, 786], "q = (1/2, 1/2, 1/2)": [102, 108, 109, 118, 118, 122, 133, 141, 150, 152, 179, 182, 191, 193, 206, 208, 228, 257, 282, 283, 293, 296, 296, 297, 332, 334, 348, 365, 400, 411, 438, 438, 449, 450, 484, 497, 508, 509, 548, 548, 746, 764]}, "dispersion_cm-1": {"(ζ, 0, 0)": {"ζ = 0": [0, 0, 0, 125, 125, 126, 129, 139, 144, 147, 157, 164, 171, 173, 196, 207, 217, 220, 248, 264, 288, 289, 289, 292, 307, 318, 335, 384, 415, 422, 435, 445, 464, 464, 466, 484, 488, 549, 554, 587, 711, 803], "ζ = 1/2*": [93, 98, 105, 116, 124, 126, 129, 137, 141, 160, 169, 176, 192, 200, 206, 214, 221, 230, 253, 253, 275, 289, 298, 310, 357, 362, 371, 388, 394, 408, 419, 424, 449, 466, 468, 503, 510, 521, 565, 587, 768, 789], "ζ = 1": [74, 74, 106, 107, 123, 129, 138, 145, 145, 152, 157, 164, 170, 173, 174, 177, 211, 220, 249, 273, 273, 278, 282, 288, 310, 316, 319, 334, 415, 422, 434, 445, 464, 464, 467, 488, 554, 554, 587, 598, 600, 803]}, "(0, ζ, 0)": {"ζ = 0": [0, 0, 0, 123, 125, 126, 129, 139, 144, 147, 157, 164, 171, 173, 173, 207, 220, 241, 244, 264, 274, 288, 289, 289, 310, 315, 318, 335, 415, 422, 434, 445, 464, 466, 482, 488, 549, 553, 554, 587, 623, 803], "ζ = 1/2*": [47, 47, 89, 118, 119, 128, 129, 136, 136, 151, 157, 167, 173, 173, 190, 190, 198, 229, 263, 263, 278, 280, 285, 286, 310, 317, 317, 335, 418, 419, 427, 454, 465, 465, 472, 486, 554, 554, 569, 587, 618, 803], "ζ = 1": [74, 74, 106, 107, 123, 129, 138, 145, 145, 152, 157, 164, 170, 173, 174, 177, 211, 220, 249, 273, 273, 278, 282, 288, 310, 316, 319, 334, 415, 422, 434, 445, 464, 464, 467, 488, 554, 554, 587, 598, 600, 803]}, "(0, 0, ζ)": {"ζ = 0": [0, 0, 0, 123, 125, 126, 129, 139, 147, 148, 157, 164, 171, 173, 196, 207, 217, 220, 244, 274, 274, 289, 289, 300, 307, 315, 335, 384, 415, 422, 435, 445, 464, 464, 467, 484, 488, 549, 553, 587, 711, 803], "ζ = 1/4*": [56, 61, 99, 116, 118, 122, 131, 138, 139, 141, 175, 180, 181, 185, 198, 213, 219, 238, 241, 262, 284, 288, 298, 308, 316, 330, 362, 382, 411, 415, 425, 446, 450, 454, 470, 481, 505, 534, 558, 588, 739, 801], "ζ = 1/2": [95, 97, 98, 105, 118, 120, 125, 139, 143, 143, 171, 182, 198, 208, 213, 215, 223, 237, 245, 274, 281, 281, 302, 312, 361, 362, 371, 381, 393, 395, 409, 417, 468, 469, 470, 471, 508, 524, 566, 586, 773, 790]}}, "density_of_states": {"bin_width_cm-1": 50, "percent_of_modes": [0, 3, 17, 14, 9, 11, 8, 6, 10, 8, 6, 5, 0, 0, 1, 3, 1]}, "mean_frequency_cm-1": 313, "mean_frequency_by_element_cm-1": {"Sr": 146, "Mn": 343, "Ti": 320, "O": 392}, "debye_temperature_of_the_mean_frequency_K": 601, "widest_gap_cm-1": 0, "zero_point_energy_meV_per_atom": 58.3, "vibrational_free_energy_meV_per_atom": {"50 K": 58, "100 K": 57, "200 K": 47, "298 K": 28, "600 K": -65, "1000 K": -245}, "vibrational_entropy_J_per_K_mol_atoms": {"50 K": 1.1, "100 K": 5.1, "200 K": 14.0, "298 K": 21.4, "600 K": 36.9, "1000 K": 49.1}, "isochoric_heat_capacity_J_per_K_mol_atoms": {"50 K": 3.0, "100 K": 9.0, "200 K": 16.6, "298 K": 20.2, "600 K": 23.5, "1000 K": 24.4}, "isochoric_specific_heat_at_298_K_J_per_g_K": 0.486, "mean_on_site_force_constant_N_per_m": {"Sr": 126, "Mn": 441, "Ti": 335, "O": 170}, "rms_displacement_along_one_axis_at_298_K_Å": {"Sr": 0.073, "Mn": 0.053, "Ti": 0.06, "O": 0.08}, "rms_displacement_along_one_axis_at_0_K_Å": {"Sr": 0.038, "Mn": 0.034, "Ti": 0.037, "O": 0.057}, "rms_displacement_by_axis_at_298_K_Å": {"Sr": {"a": 0.077, "b": 0.066, "c": 0.077}, "Mn": {"a": 0.05, "b": 0.059, "c": 0.05}, "Ti": {"a": 0.056, "b": 0.066, "c": 0.057}, "O": {"a": 0.081, "b": 0.078, "c": 0.081}}}, "ground_state": {"method": "r²SCAN+U", "program": "dft", "energy_above_hull_meV_per_atom": 0, "magnetic_order": "antiferromagnetic"}, "notes_on_the_results": {"notes": ["The optical frequencies at Γ are without the shift of the longitudinal modes, which takes none above the highest.", "The zone's boundary is listed only where a wave doubles the cell. The softest mode there has 60% of its kinetic energy on Sr, 19% on O, 11% on Mn and 10% on Ti, and moves the atoms mostly along a.", "The spectrum has no gap wider than 6 cm⁻¹.", "The forces are those of its calculated antiferromagnetic order at 0 K."]}, "run_times": {"this_property": ["r²SCAN+U single point, 119 runs (spin-polarised): from 31 s (28 atoms, 96 k-points) to 2.8 min (56 atoms, 48 k-points) on 16 vCPUs (AMD EPYC), summing to 3.0 h.", "PBEsol+U single point, 2 runs (28 atoms, spin-polarised): 35 s (36 k-points) and 75 s (120 k-points) on 4 vCPUs (Intel Xeon 6975P-C).", "PBEsol+U relaxation (28 atoms, 36 k-points, spin-polarised, 5 steps): 51 s on 4 vCPUs (Intel Xeon Platinum 8488C).", "PBEsol+U single point with band energies, 2 runs (28 atoms, 120 k-points, spin-polarised): 73 s (bands at 11 k-points) and 3.5 min (bands at 48 k-points) on 4 vCPUs.", "PBEsol+U DFPT permittivity and Born charges with their ground state (28 atoms, 45 k-points, 288-point k-mesh for the field's response in a reduced basis, spin-polarised): 4.5 min on one H100 GPU.", "phonopy, phonon spectrum and thermal properties from given force constants (14 atoms): 4 s on 4 vCPUs (AMD EPYC).", "phonopy, phonon density of states from given force constants (14 atoms): 3 s on 4 vCPUs (AMD EPYC).", "phonopy, phonon dispersion from given force constants (14 atoms): 2 s on 4 vCPUs (AMD EPYC).", "Together these used 48 vCPU-hours and 4.5 min of an H100."]}}